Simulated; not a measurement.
{"formula": "Rb3NpV2Se6", "space_group": "C2/m", "property": "magnetic ground state among collinear orders", "method": {"name": "r²SCAN+rVV10", "program": "dft", "known_error": "On compounds of Ce, Yb and the actinides in our tests, it told rightly whether a magnet has a net moment or is an antiferromagnet in 29 of 41, and gave moments to 30 of 43 that have no magnetic order."}, "notes": ["The moments are spins alone, and a site's is that within a sphere whose radius is about 0.4 of its atom's shortest bond.", "A label such as Se1 counts that element's sites, in the structure's order.", "The values with spin–orbit coupling rest on a further run, with no atom moved and the spins started along c. All the others leave it out. A small change in an actinide's spin doesn't show that the coupling matters little.", "The polarisation is averaged over about 0.1 eV.", "A partly filled 5f shell has several states in r²SCAN, and a calculation can end in one that is up to 0.1 eV per atom above the lowest, with another gap and another ranking of the magnetic orders.", "The moments on neptunium are the spins alone, without the orbital moment, which opposes the spin and is usually as large or larger. The real moments on neptunium, and their order, may be quite different, or they may vanish.", "Without a U, r²SCAN+rVV10 can turn an insulating sulfide or selenide with moments into a metal, as r²SCAN did GaV₄S₈ in our tests, though most such metals had no gap in HSE06 either.", "r²SCAN+rVV10 can give a metal moments that are too large, or that the real one lacks, and can choose the wrong order."], "caution": "Some of these results are doubtful; see the notes after them.", "structure": {"cell": {"a": 6.902, "b": 11.954, "c": 8.141, "beta": 106.49}, "sites": [["Rb", "2a", 0, 0, 0], ["Rb", "4g", 0, 0.3377, 0], ["Np", "2d", 0, 0.5, 0.5], ["V", "4h", 0, 0.167, 0.5], ["Se", "4i", 0.2076, 0, 0.6828], ["Se", "8j", 0.2384, 0.3234, 0.6849]], "relaxed_in": "r²SCAN+rVV10", "starting_structure": "a calculated one from the Alexandria database"}, "values": {"magnetic_order": "ferromagnetic", "kind_of_order_is_decided_in_this_method": false, "net_moment_μB_per_formula_unit": 8.0, "magnetisation_T": 0.29, "site_moments_μB": {"Np": 3.24, "V": 2.19, "Se1": -0.08, "Se2": -0.08}, "spin_polarisation_at_fermi_level_percent": 100, "whole_band_gap_of_the_insulating_spin_eV": 2.46, "with_spin_orbit": {"sizes_of_spin_moments_μB": {"Np": 3.07, "V": 2.19}, "net_spin_moment_μB_per_formula_unit": 7.88}, "without_it_on_the_same_k_points": {"sizes_of_spin_moments_μB": {"Np": 3.24, "V": 2.19}, "net_spin_moment_μB_per_formula_unit": 8.0}, "list_of_orders": [{"order": "spins opposed in half of the Np–V pairs at 3.98 Å and all of the V–V pairs at 8.13 Å", "energy_meV_per_magnetic_atom": -8.6}, {"order": "spins opposed in 1/3 of the Np–V pairs at 3.98 Å and none of the V–V pairs at 8.13 Å", "energy_meV_per_magnetic_atom": -4.7}, {"order": "parallel spins", "energy_meV_per_magnetic_atom": 0}, {"order": "Np opposed to V (spins opposed in all of the Np–V pairs at 3.98 Å and none of the V–V pairs at 8.13 Å)", "energy_meV_per_magnetic_atom": 61}]}, "ground_state": {"method": "r²SCAN+rVV10", "program": "dft", "energy_above_hull_meV_per_atom": 34}, "notes_on_the_results": {"notes": ["By their coarse meshes of k-points, the list's energies can be several meV off.", "The magnetic order is undecided, since the states that were compared may fill their orbitals differently. The values are for the one that ends lowest.", "This is the lowest state found from 12 collinear starts. The list's distances and energies, per Np or V atom, are from rougher runs with fewer k-points, on the structure relaxed from parallel spins. With the two compared states relaxed and with the full k-points, the best other state lies 64 meV per Np or V atom higher. The list leaves out further states, from +0.3 up.", "The list has an opposed order 8.6 meV per Np or V atom below parallel spins, and no final run has, so they probably reached different fillings of the orbitals. So the order is in doubt, and the final runs' difference needn't be a coupling of the spins.", "The ground state's Fermi level lies about 0.1 eV below a gap of about 0.6 eV, with 1 hole between them for every 12 atoms. It is a half-metal, with its gap in the minority spin. r²SCAN puts the filled 5f levels of neptunium too high and the empty ones too low, which can close a gap, and then makes its magnetic order and spin polarisation unreliable."]}}